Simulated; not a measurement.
{"formula": "Y2RuIn8", "space_group": "P4/mmm", "property": "optical response and colour of a metal", "method": {"name": "r²SCAN", "program": "dft", "known_error": "In our tests on 21 metals, its reflectance near 633 nm missed the measured one by 4 percentage points in the median, but by 19 to 28 in copper, TiN and AuAl₂, and in an earlier test by 38 in VN."}, "notes": ["The spectrum is that of independent particles, without local fields or spin–orbit coupling. The free electrons' damping isn't calculated, but taken as 0.1 eV. The transitions between bands are smeared by 0.1 eV, and their lifetimes, which would smooth peaks and dips, are left out.", "A reflectance is a flat surface's at normal incidence, and the colour is that of its mirror reflection in daylight. They and ε are means over polarisations. The film is free-standing and has that mean ε, and the sunlight is AM1.5G. The sphere is far smaller than the wavelength, and a value for a range is a mean over photon energy.", "The lowest plasmon is taken as the first energy at which ε₁ rises through zero with an ε₂ under 2, or under 5 if that zero is sharp. The strongest peak of energy loss can lie far higher. Over 8 eV ε₁ often grazes zero, so the plasmon can be many eV wide, and another zero could have counted. Its energy hasn't been tested against measurement."], "structure": {"cell": {"a": 4.606, "c": 12.167}, "sites": [["Y", "2g", 0, 0, 0.308], ["Ru", "1a", 0, 0, 0], ["In", "2e", 0, 0.5, 0.5], ["In", "2h", 0.5, 0.5, 0.3079], ["In", "4i", 0, 0.5, 0.1215]], "relaxed_in": "r²SCAN", "starting_structure": "a calculated one from the Alexandria database"}, "values": {"unscreened_plasma_energy_of_free_electrons_eV": 4.33, "least_unscreened_plasma_energy_over_polarisations_eV": 3.56, "polarisation_of_plasmon_and_onset": "across c", "lowest_plasmon_eV": 12.38, "interband_onset_eV": null, "reflectance_percent": {"450 nm": 63, "550 nm": 64, "633 nm": 63, "650 nm": 63}, "permittivity_at_633_nm": {"ε1": -5.7, "ε2": 28}, "interband_ε2": {"0.5 eV": 46, "0.75 eV": 46, "1 eV": 41, "1.25 eV": 35, "1.5 eV": 35, "2 eV": 28, "3 eV": 12, "5 eV": 7.8}, "plasmonic_quality_−ε1/ε2_at_633_nm": 0.2, "colour_CIELAB": {"L*": 84, "a*": 0, "b*": 1, "C*": 1}, "sunlight_absorbed_by_an_opaque_piece_percent": 36, "daylight_through_a_10_nm_film_percent": 17, "width_of_hyperbolic_range_eV": 0.0, "absorption_of_a_small_sphere_in_water_um2_per_um3": {"400 to 700 nm": 13, "700 to 1350 nm": 4.0}, "mean_interband_ε2_from_800_to_2500_nm": 40}, "ground_state": {"method": "r²SCAN", "program": "dft", "energy_above_hull_meV_per_atom": 0, "magnetic_order": "none"}, "notes_on_the_results": {"notes": ["The free electrons' plasma energy is 4.33 eV (4.7 across c and 3.6 along c). The plasmon is given for light polarised across c, where the crystal conducts best. That polarisation's ε₁ first rises through zero at 1.05 eV, but with an ε₂ of 33 that is too damped to count as a plasmon. The lowest zero that is sharp, or has little loss, is the plasmon at 12.38 eV.", "For light polarised across c, the ε₂ of the transitions between bands is already over 1 at 0.3 eV, the lowest energy that is looked at, so no onset is given. A clear window, in which it stays under 1 just above the plasmon, is looked for only where the plasmon lies under 5 eV.", "The absorption of a small sphere of it in water has no strong, clear peak between 0.5 and 5 eV, but rises to 68 μm² per μm³ by 5 eV. The sphere's plasmon needs ε₁ near −3.5 and a small ε₂.", "From 1.05 eV to 1.50 eV, ε₁ is negative for one polarisation and positive for another, and that is the widest of several such stretches. But to count as hyperbolic it has to be larger in size than ε₂ in both, and no such range is 0.05 eV wide. Within that stretch it comes nearest at 1.28 eV, where ε is 5.2 + 35i across c and −13 + 37i along c."]}, "run_times": {"this_property": ["r²SCAN single point with independent-particle optics (11 atoms, 256 k-points, 128-point k-mesh for the optics, 162 bands, k·p interpolation between the k-points): 70 s on 4 vCPUs (AMD EPYC)."]}}